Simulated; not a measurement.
{"formula": "Zr2Ni3", "space_group": "Fdd2", "property": "Bader charges", "method": {"name": "r²SCAN, with Bader's analysis of the density", "program": "our DFT code", "known_error": "In our tests on over 100 crystals, our DFT code's and VASP's mean charges of an element differed by 0.01 e in the median, and by about 0.3 e at most, in perchlorates, where our DFT code's match a calculation with all the electrons."}, "notes": ["Sites are numbered by element in the order of the structure's list, and are given only where an element's atoms differ by 0.05 e or more.", "A Bader charge is not an oxidation state: in a salt it's usually smaller, and in an alloy it also counts how the atoms share the space.", "Our own script averages the atoms' charges, and gives any maximum of the density on a bond between two like atoms of a non-metal or metalloid to those atoms.", "Electrons between the atoms, as in an electride, count as an atom's unless the density has a maximum there."], "structure": {"cell": {"a": 8.442, "b": 12.401, "c": 5.746}, "sites": [["Zr", "16b", 0.0693, 0.2051, 0], ["Ni", "8a", 0, 0, 0.1173], ["Ni", "16b", 0.0469, 0.1056, 0.4597]], "relaxed_in": "r²SCAN", "starting_structure": "a calculated one from the Alexandria database"}, "values": {"mean_charges_e": {"Zr": 1.45, "Ni": -0.97}, "charges_of_unlike_sites_e": {"Ni1": -1.13, "Ni2": -0.89}, "mean_basin_volumes_Å3": {"Zr": 14.2, "Ni": 15.6}}, "ground_state": {"method": "r²SCAN", "program": "our DFT code", "energy_above_hull_meV_per_atom": 54, "magnetic_order": "none"}, "run_times": {"this_property": ["Our DFT code, r²SCAN single point with Bader charges (10 atoms, 576 k-points): 65 s on 4 vCPUs (AMD EPYC)."]}}